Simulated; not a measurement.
{"property": "migration barrier, by several methods", "host": "WSe2", "host_structure": "bulk 2H", "defect": "interstitial Si", "charge": 0, "unpaired_electrons": 0, "definition": "The highest point of the lowest path that was found on which the guest can travel without end in at least one direction, counted from the defect's lowest form (a form is a relaxed local minimum), at a fixed charge and spin. As for diffusion in equilibrium, the path needn't pass through that form, though a guest that starts there has to get out of it first. The guest may take a host atom's site while that atom stays beside it (within 3.3 Å for the lowest form, unless the path has a lower one, and about 4.7 Å on the way, or 0.3 Å more in the larger cell). It leaves out the energy to form the defect, and any trapping at others. That path is r²SCAN's, for travel within the (0 0 1) plane. A rough first look in r²SCAN tried the charges +4, +2 and 0, and set aside +4, for which it had no lowest form that held its carriers. This one was taken as the lowest of the rest over part of the gap. It needn't be the stable one at a given Fermi level.", "in_every_method": "The structures are r²SCAN's, in fixed supercells on the host's measured lattice (Schutte et al., 1987, doi:10.1016/0022-4596(87)90057-0), and the other methods' values are at those. A method shares the doubts of those that it builds on. There is no zero-point, thermal or spin–orbit term, and the two functionals have no added dispersion term. The values are for supercells with no spin polarisation, and a state with opposite moments on two parts of the defect can be lower.", "check_against_measurements": "Only the two functionals were set against measurements of anything like this defect. The search can miss a lower form or path, which no later method would mend, and a measured barrier can include trapping or be along a harder direction.", "methods": [{"method": "r²SCAN", "program": "dft", "how": "Plane-wave PAW DFT, on the host's measured lattice (Schutte et al., 1987, doi:10.1016/0022-4596(87)90057-0), with the supercell fixed and all atoms free, but for one far atom in each layer, whose two coordinates along the layer were fixed to keep the layers in register. Forms were relaxed from many starts and joined by climbing-image elastic bands, in r²SCAN at 420 eV, in 72 sites with one mean-value k-point. The search then went on from its low forms and hops in 192 sites with one mean-value k-point. In all it took 119 relaxations and 97 bands in r²SCAN. r²SCAN's barrier is from single points on the deciding structures, at 520 eV with 2×2×2 k-points. Those runs were made earlier, and aren't among the times below.", "known_error": "It missed 10 loosely measured barriers of interstitials, most in nitrides, by 0.43 eV on average (at worst 1.15 too low).", "barrier_eV": 1.35}, {"method": "HSE06", "program": "dft", "how": "r²SCAN's value, plus the change from r²SCAN to HSE06 in self-consistent single points, in 72 sites at 520 eV with one mean-value k-point.", "known_error": "With its own structures it did about as well as r²SCAN on those.", "barrier_eV": 1.68}, {"method": "RPA+ on r²SCAN's orbitals", "program": "dft", "how": "r²SCAN's value, plus the change from r²SCAN to exact exchange with random-phase correlation and a local short-range correction, evaluated once on r²SCAN's orbitals. That is for the whole cell of 72 sites at 500 eV, without the cores' correlation, at the one k-point (½, ½, 0).", "known_error": "It wasn't checked on this sort of defect, and was no nearer than r²SCAN to other guests' measured barriers. Another k-point moved its change by up to 0.24 eV in a test with a small gap, and by 0.03 or less in four others.", "doubts": ["Some of these results are doubtful; see the notes after them."], "barrier_eV": 0.93, "each_run_with_its_scf": ["63.1 minutes on 32 vCPUs, with 39 GiB", "70.2 minutes on 32 vCPUs, with 39 GiB"], "notes_on_the_results": {"doubts": ["r²SCAN's gap at that k-point is only 0.29 eV in one structure, and the RPA is unsure at small gaps."]}}, {"method": "RPA+ on HSE06's orbitals", "program": "dft", "how": "HSE06's value, plus the change from HSE06 to exact exchange with random-phase correlation and a local short-range correction, evaluated once on HSE06's orbitals. That is for the whole cell of 72 sites at 500 eV, without the cores' correlation, at the one k-point (½, ½, 0).", "known_error": "It wasn't checked on this sort of defect, and was no nearer than r²SCAN to other guests' measured barriers. Other k-points moved its change by up to 0.05 eV in five hops in Si and Ge.", "doubts": ["Some of these results are doubtful; see the notes after them."], "barrier_eV": 0.96, "each_run_with_its_scf": ["108.2 minutes on 60 vCPUs, with 51 GiB", "95.2 minutes on 60 vCPUs, with 51 GiB"], "notes_on_the_results": {"doubts": ["The program warned of gap_may_close, as given below."]}}, {"method": "CCSD(T) embedded in RPA+", "program": "dft", "how": "The value in RPA+ on HSE06's orbitals, plus the change when coupled cluster with singles, doubles and perturbative triples replaces it for a region around the defect, in the same cell and at the same k-point. It keeps about 8 to 11 virtual natural orbitals for each occupied one, with an MP2 correction for more. The rest of the crystal stays in RPA+.", "known_error": "It wasn't checked on this sort of defect, and was no nearer than r²SCAN to other guests' measured barriers. A larger region or more virtual orbitals moved it by up to 0.03 eV in five simple closed-shell hops.", "why_null": "It wasn't run, since a region of whole shells, with all the nearest neighbours of the atoms that change, would have over about 48 occupied orbitals, the limit that was set for these machines' memory.", "barrier_eV": null}], "warnings_in_those_runs": {"gap_may_close": "In an SCF for embedding: The band gap may be spurious or overestimated because this calculation uses exact exchange with too few k-points."}, "structures": {"about": "r²SCAN's places in the smaller cell, in Å, of the atoms near the change, at the minimum and then at the saddle, where like atoms are paired by nearness. The saddle needn't lie beside the minimum, so the arrows needn't show a single hop, and an atom's periodic image may be nearer to the guest than the place that is shown.", "unit_cell_ang": [[3.282, 0.0, 0.0], [-1.641, 2.842, 0.0], [0.0, 0.0, 12.96]], "supercell_ang": [[0.0, 11.369, 0.0], [-9.846, 5.685, 0.0], [0.0, 0.0, 12.96]], "atoms": ["Si 0.00 0.00 0.00 → -0.27 0.02 2.82", "Se -1.67 -0.97 1.64 → -1.86 -1.32 1.94", "W 1.98 1.14 0.00 → 1.65 1.03 -0.05", "W 0.01 -2.28 0.00 → -0.07 -1.83 0.04", "W -1.98 1.14 0.00 → -1.48 0.91 0.00", "Se 0.01 1.93 1.64 → 0.10 2.06 1.69", "Se 1.68 -0.97 1.64 → 1.71 -0.89 1.66", "Se -1.67 -0.97 -1.64 → -1.65 -0.93 -1.68", "Se 0.00 1.93 -1.64 → 0.00 1.95 -1.71", "Se 1.68 -0.97 -1.64 → 1.60 -0.92 -1.66", "Se -1.66 0.97 4.81 → -1.68 0.99 4.83", "Se -0.02 -1.87 4.81 → -0.01 -1.89 4.82", "Se 1.63 0.97 4.81 → 1.65 0.99 4.82"]}, "run_times": ["r²SCAN single point, in the DFT code, 2 runs (73 atoms): 15 s each on 16 vCPUs (AMD EPYC).", "HSE06 single point, in the DFT code, 2 runs (73 atoms): 93 to 102 s each on 16 vCPUs (AMD EPYC).", "RPA+ single point on r²SCAN's orbitals, in the DFT code, 2 runs (73 atoms): 3,787 to 4,217 s each on 32 vCPUs (AMD EPYC).", "RPA+ single point on HSE06's orbitals, in the DFT code, 2 runs (73 atoms): 5,713 to 6,497 s each on 60 vCPUs (Intel Xeon)."]}